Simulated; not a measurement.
{"material": "amorphous SiO₂/largely crystalline HfO₂ with an oxide layer of 75% Pb and 25% Sc", "family": "dipole layers between amorphous silica and largely crystalline hafnia", "design": {"dopant": "Sc", "codopant": "Pb", "share": 75}, "added_cations_1e14_per_cm2": {"Pb": 5.44, "Sc": 1.81}, "method": "Learned potentials made this structure. NEP89 quenched the two films, and PET-MAD relaxed them, and then, with every mass set to 25 u, melted the middle of the stack at 5000 K, held it at 3200 K for 4.5 ps, cooled it to 1400 K in 9 ps and then to 100 K, and relaxed it. r²SCAN at 500 eV (PAW, Γ point, dipole correction) then relaxed it for up to 12 steps, towards 0.12 eV/Å. Atoms tagged 0 stayed where the potentials put them, and those tagged 2 moved as one body. The undoped stacks' and crystalline oxides' values were calculated beforehand in the DFT code, with the same PAW files. A threshold shift is the vacuum step of a blank, which is the same stack with a layer of HfO₂, less this stack's.", "check_against_measurements": "This method missed its check: for six elements, differences between mean shifts were 0.32 V off, where 0.25 was allowed and predicting no change gives 0.44. That supports a large change's direction, and not its size. The other quantities are unchecked. No measured shift was compared for Pb. Measured with Sc alone, in other stacks: −0.05 V for a whole film of its oxide, with fixed charge taken out (Adachi et al., ECS Transactions 11(4), 157, 2007).", "limits": "There is no silicon channel, gate metal or fixed charge, and the layer was put at the interface by hand. The potentials have no explicit long-range electrostatics. PET-MAD's energies favour large dipoles more than r²SCAN's do, so it probably exaggerates differences between layers. The slab's free faces can set its gap. The melt's height is fixed by an assumed volume for each oxide, which the added thickness mostly repeats.", "note": "This is one small glass. Its step scatters from glass to glass by 0.6 to 1.2 V, depending on the layer, so only the mean of many is a prediction. A state's shares are as the DFT code divides it among the atoms, and another division would give other shares.", "zero_of_the_shifts": "The blank only adds HfO₂ to HfO₂, which should shift nothing, yet its vacuum step lies 0.26 ± 0.05 V from that of the stack with no layer, for an unknown cause. So the zero of these shifts is unsure by about that much, and those from the blank were mostly more negative than the measured ones.", "threshold_shift_of_all_cells_V": {"mean": -0.781, "standard_error": 0.069, "cells": 127, "mean_from_the_stack_with_no_layer": -0.507}, "r2SCAN": {"vacuum_step_hafnia_less_silica_eV": -1.25, "slab_gap_eV": 3.336, "highest_filled_state_shares": {"O": 0.72, "Si": 0.02, "Hf": 0.02, "Pb": 0.23, "Sc": 0.01}, "lowest_empty_state_shares": {"O": 0.43, "Si": 0.0, "Hf": 0.08, "Pb": 0.47, "Sc": 0.01}, "threshold_shift_V": 0.159, "largest_force_left_eV_per_angstrom": 0.052, "dopants": {"Pb": {"effective_coordination_number": 3.14, "oxygen_bond_angstrom": 2.305, "share_of_its_oxygens_on_Si": 0.29, "share_of_its_oxygens_on_Hf": 0.71}, "Sc": {"effective_coordination_number": 5.17, "oxygen_bond_angstrom": 2.077, "share_of_its_oxygens_on_Si": 0.0, "share_of_its_oxygens_on_Hf": 1.0}}, "Si_O_Si_bridges": 45, "oxygens_on_one_Si": 6, "O_O_bonds": 0}, "structure_from_the_learned_potentials": {"cell_angstrom": [10.5, 10.5, 30.0], "elements": "O O O Si O O Si Si O O O O O O Si O O Si Si O O O Si O O Si Si Si Si O O O Si Si O O O O O O O O O Si O Si O O O O O O Si Si Si O Si O Si O Si O O Si O Si Si O O O O O O O Hf Hf O O O Hf O O O Hf O Hf Hf O O O O Hf O Hf O O Hf O Hf O Hf O O Hf O Hf O O O O O O Hf O O O O Hf Hf Hf O O O O O Hf O Hf O O O Hf Hf Hf O O Hf O Hf O O O O O Pb O O O Pb O Pb O O O Pb Sc O Pb Pb O Sc", "tags": "01010100010011000111100111110000001010000111001100110011100000001111001121211112211112222111111121111222212212222111221122211112121121122122112111111111111111111", "positions_angstrom": [[1.491, 1.993, 9.092], [1.924, 4.282, 10.364], [9.067, 2.102, 5.586], [2.485, 9.178, 11.593], [9.126, 8.83, 7.744], [4.568, 6.379, 15.26], [10.117, 4.784, 8.468], [3.852, 3.66, 6.755], [1.049, 8.034, 7.81], [7.378, 9.904, 9.849], [8.272, 7.332, 5.743], [5.706, 0.946, 8.313], [7.404, 1.981, 10.195], [0.241, 10.182, 9.219], [5.2, 6.271, 7.37], [8.322, 10.027, 5.548], [3.523, 3.583, 8.315], [1.025, 0.773, 10.091], [7.094, 2.019, 11.811], [0.809, 6.198, 11.776], [1.003, 8.772, 12.176], [2.605, 4.09, 5.843], [10.39, 8.672, 8.746], [2.322, 0.058, 10.758], [9.25, 7.538, 12.639], [10.181, 2.256, 12.592], [6.713, 8.722, 10.712], [0.606, 4.734, 11.136], [1.323, 4.971, 6.217], [8.034, 4.657, 5.94], [4.728, 7.453, 6.364], [4.507, 6.543, 8.817], [7.152, 0.854, 9.064], [3.943, 8.838, 6.66], [2.793, 7.926, 10.543], [4.949, 4.838, 6.665], [9.92, 4.775, 10.044], [9.481, 3.463, 7.764], [6.614, 1.457, 5.867], [8.233, 0.871, 7.845], [0.058, 4.29, 5.478], [7.411, 7.213, 10.789], [2.844, 5.451, 18.613], [3.995, 7.94, 9.463], [1.112, 4.947, 7.845], [1.286, 8.006, 6.198], [0.111, 1.355, 11.308], [3.781, 2.611, 10.736], [4.82, 10.1, 6.233], [6.773, 6.34, 7.631], [0.143, 3.795, 12.338], [10.121, 7.816, 10.085], [9.26, 3.594, 6.146], [5.319, 1.043, 6.723], [2.701, 3.076, 9.601], [5.193, 8.644, 10.273], [4.396, 3.322, 12.108], [9.29, 6.03, 7.828], [9.034, 8.709, 6.119], [0.013, 8.662, 5.47], [8.076, 6.075, 6.747], [2.578, 8.879, 5.809], [1.52, 6.485, 5.72], [8.101, 0.973, 6.222], [6.836, 8.758, 12.406], [7.657, 7.292, 12.437], [0.022, 7.615, 11.638], [0.281, 10.314, 20.627], [3.565, 8.89, 8.239], [4.25, 2.17, 6.327], [3.552, 9.264, 12.756], [8.532, 2.214, 12.651], [6.891, 5.333, 23.824], [7.455, 4.158, 20.7], [4.179, 5.57, 23.924], [4.721, 9.067, 20.098], [3.02, 1.095, 15.925], [2.362, 3.987, 20.658], [7.737, 2.069, 18.955], [4.296, 1.668, 23.963], [8.203, 0.219, 23.966], [0.08, 8.405, 18.379], [0.257, 5.508, 18.636], [6.586, 3.727, 18.72], [6.051, 3.233, 12.132], [6.96, 7.261, 23.137], [1.397, 3.526, 22.355], [5.257, 7.283, 24.357], [10.477, 3.451, 23.943], [6.051, 8.862, 18.263], [2.579, 3.473, 17.052], [2.3, 2.62, 14.742], [8.68, 10.236, 18.908], [9.545, 8.757, 20.152], [8.339, 1.31, 21.586], [0.145, 7.144, 20.679], [9.553, 9.041, 23.759], [5.544, 2.3, 17.497], [4.008, 5.474, 20.248], [8.235, 7.263, 19.626], [3.489, 1.694, 17.737], [8.02, 8.019, 24.53], [8.306, 6.143, 21.993], [9.169, 5.07, 23.518], [5.686, 1.917, 22.53], [1.476, 3.769, 18.905], [2.71, 2.077, 22.882], [4.889, 5.357, 22.109], [5.597, 5.379, 17.487], [2.325, 4.983, 23.361], [2.974, 10.46, 24.123], [8.478, 8.974, 22.049], [6.381, 3.839, 22.376], [3.097, 8.537, 18.925], [5.027, 3.752, 19.924], [6.271, 10.441, 20.451], [10.252, 6.73, 24.003], [4.168, 8.897, 23.593], [6.48, 5.872, 15.479], [6.593, 0.431, 18.416], [4.626, 3.618, 24.438], [5.487, 10.478, 24.084], [8.014, 3.257, 23.422], [4.06, 4.868, 12.22], [2.571, 6.742, 20.944], [9.536, 1.422, 20.014], [4.464, 0.244, 18.701], [9.38, 1.762, 23.3], [2.356, 4.598, 14.831], [0.201, 0.313, 23.911], [7.691, 7.113, 16.477], [1.565, 7.176, 18.979], [6.823, 0.077, 22.458], [9.156, 5.466, 20.183], [10.114, 3.3, 19.61], [2.872, 7.311, 23.819], [1.682, 0.181, 22.39], [7.472, 4.169, 15.736], [1.289, 6.788, 22.612], [5.794, 8.732, 22.19], [0.333, 1.874, 21.812], [10.466, 4.963, 21.893], [0.831, 8.757, 22.726], [3.404, 9.626, 21.709], [3.605, 8.769, 16.77], [8.106, 5.058, 18.395], [7.356, 0.345, 16.518], [2.163, 7.065, 16.829], [9.448, 5.397, 16.637], [6.332, 0.707, 12.264], [5.33, 10.003, 13.731], [3.739, 2.482, 13.395], [7.084, 6.358, 13.582], [1.869, 1.789, 18.873], [6.588, 2.144, 15.344], [3.288, 5.417, 16.573], [5.253, 7.036, 19.944], [3.028, 6.311, 13.41], [9.113, 9.323, 16.705], [0.545, 1.937, 13.947], [6.692, 6.991, 18.424]]}, "structure_after_r2SCAN": {"cell_angstrom": [10.5, 10.5, 30.0], "elements": "O O O Si O O Si Si O O O O O O Si O O Si Si O O O Si O O Si Si Si Si O O O Si Si O O O O O O O O O Si O Si O O O O O O Si Si Si O Si O Si O Si O O Si O Si Si O O O O O O O Hf Hf O O O Hf O O O Hf O Hf Hf O O O O Hf O Hf O O Hf O Hf O Hf O O Hf O Hf O O O O O O Hf O O O O Hf Hf Hf O O O O O Hf O Hf O O O Hf Hf Hf O O Hf O Hf O O O O O Pb O O O Pb O Pb O O O Pb Sc O Pb Pb O Sc", "tags": "01010100010011000111100111110000001010000111001100110011100000001111001121211112211112222111111121111222212212222111221122211112121121122122112111111111111111111", "positions_angstrom": [[1.491, 1.993, 9.092], [1.902, 4.197, 10.431], [9.067, 2.102, 5.586], [2.451, 9.167, 11.584], [9.126, 8.83, 7.744], [4.571, 6.355, 15.057], [10.117, 4.784, 8.468], [3.852, 3.66, 6.755], [1.049, 8.034, 7.81], [7.386, 9.895, 9.809], [8.272, 7.332, 5.743], [5.706, 0.946, 8.313], [7.437, 1.986, 10.172], [0.23, 10.18, 9.212], [5.2, 6.271, 7.37], [8.322, 10.027, 5.548], [3.523, 3.583, 8.315], [1.013, 0.772, 10.077], [7.08, 1.928, 11.772], [0.803, 6.15, 11.763], [0.973, 8.741, 12.167], [2.605, 4.09, 5.843], [10.39, 8.672, 8.746], [2.296, 0.051, 10.76], [9.226, 7.456, 12.569], [10.128, 2.201, 12.575], [6.711, 8.728, 10.673], [0.563, 4.678, 11.152], [1.323, 4.971, 6.217], [8.034, 4.657, 5.94], [4.728, 7.453, 6.364], [4.507, 6.543, 8.817], [7.152, 0.854, 9.064], [3.943, 8.838, 6.66], [2.772, 7.924, 10.525], [4.949, 4.838, 6.665], [9.908, 4.763, 10.037], [9.481, 3.463, 7.764], [6.614, 1.457, 5.867], [8.233, 0.871, 7.845], [0.058, 4.29, 5.478], [7.401, 7.216, 10.662], [2.823, 5.32, 18.315], [3.991, 7.941, 9.462], [1.112, 4.947, 7.845], [1.286, 8.006, 6.198], [0.079, 1.351, 11.27], [3.822, 2.559, 10.678], [4.82, 10.1, 6.233], [6.773, 6.34, 7.631], [0.002, 3.768, 12.335], [10.136, 7.788, 10.064], [9.26, 3.594, 6.146], [5.319, 1.043, 6.723], [2.708, 3.053, 9.598], [5.175, 8.657, 10.28], [4.432, 3.271, 12.046], [9.29, 6.03, 7.828], [9.034, 8.709, 6.119], [0.013, 8.662, 5.47], [8.076, 6.075, 6.747], [2.578, 8.879, 5.809], [1.52, 6.485, 5.72], [8.101, 0.973, 6.222], [6.871, 8.698, 12.362], [7.645, 7.208, 12.303], [0.022, 7.567, 11.614], [0.274, 10.195, 20.332], [3.565, 8.89, 8.239], [4.25, 2.17, 6.327], [3.502, 9.244, 12.756], [8.49, 2.056, 12.664], [6.874, 5.212, 23.522], [7.441, 4.041, 20.404], [4.161, 5.45, 23.622], [4.71, 8.936, 19.813], [3.044, 0.968, 15.722], [2.334, 3.868, 20.351], [7.745, 1.952, 18.657], [4.278, 1.547, 23.661], [8.185, 0.098, 23.664], [0.073, 8.314, 18.089], [0.238, 5.409, 18.332], [6.591, 3.608, 18.453], [6.079, 3.152, 12.136], [6.943, 7.14, 22.836], [1.379, 3.406, 22.053], [5.24, 7.162, 24.055], [10.459, 3.33, 23.641], [6.044, 8.747, 17.967], [2.546, 3.343, 16.73], [2.297, 2.568, 14.639], [8.668, 10.121, 18.613], [9.525, 8.652, 19.868], [8.328, 1.184, 21.283], [0.124, 7.036, 20.381], [9.536, 8.92, 23.457], [5.538, 2.169, 17.247], [3.992, 5.35, 19.95], [8.233, 7.158, 19.318], [3.492, 1.574, 17.521], [8.002, 7.898, 24.228], [8.288, 6.022, 21.691], [9.152, 4.949, 23.216], [5.669, 1.796, 22.228], [1.437, 3.663, 18.612], [2.692, 1.956, 22.58], [4.872, 5.237, 21.807], [5.581, 5.241, 17.217], [2.307, 4.862, 23.059], [2.956, 10.339, 23.821], [8.461, 8.853, 21.747], [6.363, 3.718, 22.074], [3.103, 8.396, 18.63], [5.004, 3.621, 19.636], [6.253, 10.327, 20.151], [10.235, 6.609, 23.702], [4.151, 8.776, 23.291], [6.459, 5.747, 15.251], [6.587, 0.309, 18.128], [4.609, 3.497, 24.136], [5.469, 10.357, 23.782], [7.996, 3.137, 23.12], [4.154, 4.828, 12.101], [2.553, 6.61, 20.644], [9.532, 1.317, 19.716], [4.434, 0.102, 18.429], [9.363, 1.641, 22.998], [2.354, 4.556, 14.575], [0.184, 0.192, 23.609], [7.675, 6.994, 16.197], [1.544, 7.071, 18.68], [6.805, -0.043, 22.156], [9.145, 5.357, 19.892], [10.088, 3.214, 19.322], [2.855, 7.19, 23.517], [1.665, 0.06, 22.088], [7.458, 4.039, 15.502], [1.271, 6.667, 22.31], [5.776, 8.611, 21.888], [0.31, 1.764, 21.503], [10.453, 4.847, 21.592], [0.813, 8.636, 22.424], [3.386, 9.506, 21.404], [3.579, 8.666, 16.466], [8.091, 4.952, 18.107], [7.361, 0.221, 16.232], [2.116, 6.963, 16.552], [9.432, 5.295, 16.337], [6.256, 0.608, 12.087], [5.327, 9.951, 13.67], [3.761, 2.437, 13.312], [7.041, 6.191, 13.346], [1.815, 1.686, 18.584], [6.574, 2.045, 15.11], [3.265, 5.34, 16.304], [5.243, 6.906, 19.651], [3.072, 6.287, 13.213], [9.135, 9.203, 16.42], [0.515, 1.879, 13.903], [6.674, 6.879, 18.153]]}, "run_times": ["melt and quench of 2 cells with the learned potential PET-MAD, 64 runs (161 atoms): 2,574 to 8,389 s each on 4 vCPUs (AMD EPYC, Intel Xeon).", "r²SCAN relaxation, 128 runs (161 atoms): 114 to 1,259 s each on 16 vCPUs (AMD EPYC, Intel Xeon).", "HSE06 single point, 4 runs (161 atoms): 429 to 962 s each on 16 vCPUs (AMD EPYC, Intel Xeon)."]}